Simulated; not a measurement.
{"material": "Be₅Au on AlN(0001)", "family": "contacts to nitride semiconductors", "design": {"semiconductor": "AlN", "face": "(0001)", "contact": "Be5Au"}, "name": "Be₅Au on AlN(0001)", "semiconductor": "AlN", "semiconductor_face": "(0001)", "contact": "Be5Au", "contact_structure": "relaxed from COD 1510596", "contact_space_group": "F-43m", "spin": "none, so any magnetic order is left out", "terminating_element": null, "segregated_element": null, "method": "Periodic cells of alternating semiconductor and contact, each with two interfaces and its own orientation of the contact, which takes the strain. The learned potential PET-MAD chose each cell's endings and arrangement. Our DFT code then relaxed all but the semiconductor's middle in r²SCAN (PAW, 480 eV). A barrier joins r²SCAN's Fermi level to the bulk's HSE06 band edges through the electrostatic potential in that middle, with spin–orbit coupling in the valence edge. It is the named face's, and the interface energy is the mean of that face's and the opposite one's. The interface energy is against the bulk semiconductor and the strained contact, whose strain energy is the learned potential's, at the chemical potentials given, which are in the middle of any range that is left free, and against the pure element for any added atoms. That with no reservoir has each cell at the potentials that favour it least, of those that the two crystals allow. A relaxation has settled once its forces are under 0.12 eV/Å and the next step promises under 0.03 eV, or once they are under 0.35 eV/Å and two steps have gained under 0.03 eV.", "check_against_measurements": {"summary": "This method failed its comparison with measurements on such contacts. Against published electron barriers of 13 contacts on GaN and AlN, it was 1.16 eV off (root mean square), though studies of n-type and p-type layers differ by more than that among themselves. Within one study, the difference between two contacts was 1.00 eV off, which is worse than the 0.42 eV of predicting none. AlGaN₂, BN, most compounds and interface energies are unchecked. That comparison came before the search was made to favour stoichiometric faces, and a rerun of most of its cases was still worse than predicting none. The calculated gaps of GaN and AlN are 3.15 and 5.61 eV, against a measured 3.43 (Liu et al., MRS Proceedings) and 6.02 (Physical Review B 82, 075208, 2010). So these values are this method's, and aren't known to be a real contact's.", "properties": {}}, "notes": ["with one cell, the barrier is that of the arrangement found, and another search could give a different one", "on this polar face the barrier is rough, as the potential's slope in the semiconductor's middle is followed in a straight line to the face", "every interface is clean and at 0 K; the search lets the outer 3 to 4 Å of each crystal mix, which for a reactive metal can take up most or all of the contact, as that may be only 11 Å thick", "the search is short and can miss the lowest arrangement, and the barriers have no image lowering or band bending", "the k-mesh is shifted to leave out the zone's centre, so states at a band's very edge aren't sampled; a negative barrier means that the Fermi level lies in the band, and its size is rough", "VASP supplied the band edges' small steps from the k-mesh to the true extrema, and the spin–orbit shift", "in choosing the cells, any more or less N than a stoichiometric face has was priced at whichever end of the semiconductor's range of chemical potentials favours it least", "the search could add or remove outer atoms, so the element that meets the contact needn't be the one that usually ends this face"], "electron_barrier_eV": 2.95, "hole_barrier_eV": 2.66, "hse06_band_gap_eV": 5.61, "interface_energy_J_per_m2": 1.52, "interface_energy_with_no_reservoir_J_per_m2": 1.55, "values_are": "means over the cells", "cells_without_a_result": 0, "barrier_standard_error_eV": 0.27, "barrier_standard_error_is": "from the 0.27 eV by which such a contact's cells usually scatter", "chemical_potentials_against_the_elements_eV": {"Al": -1.63, "N": -1.63, "Be": -0.05, "Au": -0.27}, "cells": [{"contact_face": "(111)", "contact_strains_percent": [-4.7, -4.7], "area_angstrom2": 58.5, "formula": "Al63Au16Be76N63", "electron_barrier_eV": 2.95, "hole_barrier_eV": 2.66, "interface_energy_J_per_m2": 1.52, "rough_electron_barrier_at_the_opposite_face_eV": 1.19, "k_mesh": [4, 4, 1], "largest_force_eV_per_angstrom": 0.114, "relaxation_settled": true, "thickest_mixed_layer_angstrom": 0.0, "contact_atoms": 92, "contact_atoms_over_3.6_angstrom_from_the_semiconductors": 70, "structure_from_the_learned_potential": {"lattice_angstrom": [[-1.553, 8.069, 0.0], [-6.212, -5.38, 0.0], [-1.003, -3.034, 37.514]], "species": ["Be", "Be", "Be", "Be", "Be", "Be", "Be", "Au", "Be", "Au", "Au", "Au", "Be", "Be", "Be", "Be", "Be", "Be", "Be", "Be", "Be", "N", "N", "N", "N", "N", "N", "N", "Al", "Al", "Al", "Al", "Al", "Al", "Al", "N", "N", "N", "N", "N", "N", "N", "Al", "Al", "Al", "Al", "Al", "Al", "Al", "N", "N", "N", "N", "N", "N", "N", "Al", "Al", "Al", "Al", "Al", "Al", "Al", "N", "N", "N", "N", "N", "N", "N", "Al", "Al", "Al", "Al", "Al", "Al", "Al", "N", "N", "N", "N", "N", "N", "N", "Al", "Al", "Al", "Al", "Al", "Al", "Al", "N", "N", "N", "N", "N", "N", "N", "Al", "Al", "Al", "Al", "Al", "Al", "Al", "N", "N", "N", "N", "N", "N", "N", "Al", "Al", "Al", "Al", "Al", "Al", "Al", "N", "N", "N", "N", "N", "N", "N", "Al", "Al", "Al", "Al", "Al", "Al", "Al", "N", "N", "N", "N", "N", "N", "N", "Al", "Al", "Al", "Al", "Al", "Al", "Al", "Be", "Be", "Be", "Be", "Be", "Be", "Be", "Au", "Au", "Au", "Au", "Be", "Be", "Be", "Be", "Be", "Be", "Be", "Be", "Be", "Be", "Be", "Be", "Be", "Be", "Be", "Be", "Be", "Be", "Be", "Be", "Au", "Au", "Au", "Au", "Be", "Be", "Be", "Be", "Be", "Be", "Be", "Be", "Be", "Be", "Be", "Be", "Be", "Be", "Be", "Be", "Be", "Be", "Be", "Be", "Au", "Au", "Au", "Au", "Be", "Be", "Be", "Be", "Be", "Be", "Be", "Be", "Be", "Be", "Be", "Be"], "cartesian_positions_angstrom": [[-5.098, 1.319, -14.958], [-4.45, -2.828, -14.629], [-2.14, 3.932, -14.49], [-1.289, -0.096, -14.452], [-4.33, 3.534, -14.022], [-3.793, -0.532, -14.049], [-0.479, 1.944, -13.917], [-3.861, 5.797, -13.619], [-1.376, 6.084, -13.584], [-2.86, 1.706, -13.576], [-6.519, 2.999, -13.552], [-6.085, -1.263, -13.499], [-5.129, 0.854, -13.017], [-4.427, -2.462, -12.254], [-1.509, 2.828, -12.02], [-4.54, 2.431, -11.948], [-1.623, 7.54, -11.942], [-3.36, 0.123, -11.917], [-2.75, 5.532, -11.769], [-6.445, 0.081, -11.681], [-6.264, 3.565, -11.177], [-4.635, -2.824, -10.5], [-1.58, 2.716, -10.355], [-7.675, 2.729, -10.359], [-4.761, 2.769, -10.331], [-3.114, -0.014, -10.308], [-3.057, 5.402, -10.202], [-6.233, -0.052, -10.102], [-3.132, 1.804, -9.732], [-4.653, -0.952, -9.717], [-6.283, -3.534, -9.686], [-1.543, -0.857, -9.676], [-4.594, 4.532, -9.649], [-1.566, 4.454, -9.584], [-6.199, 1.72, -9.577], [-3.122, 1.8, -7.848], [-6.216, -3.577, -7.831], [-4.643, -0.936, -7.831], [-1.536, -0.873, -7.81], [-4.662, 4.494, -7.797], [-6.207, 1.795, -7.747], [-1.566, 4.462, -7.732], [-3.111, 0.0, -7.192], [-4.661, -2.695, -7.155], [-6.202, -0.026, -7.162], [-4.651, 2.698, -7.154], [-6.21, -5.369, -7.151], [-3.105, 5.396, -7.152], [-1.57, 2.676, -7.15], [-4.663, -2.695, -5.286], [-6.204, -0.006, -5.286], [-3.11, 0.001, -5.308], [-4.653, 2.693, -5.285], [0.0, 0.005, -5.284], [-1.556, 2.676, -5.282], [-3.111, 5.388, -5.281], [-6.213, -3.588, -4.656], [-1.553, 4.481, -4.67], [-4.656, -0.899, -4.665], [-6.209, 1.791, -4.669], [-1.556, -0.89, -4.666], [-3.109, 1.788, -4.661], [-4.658, 4.484, -4.661], [-6.212, -3.586, -2.781], [-1.553, 4.483, -2.781], [-4.659, -0.897, -2.781], [-6.212, 1.793, -2.781], [-1.553, -0.897, -2.781], [-3.106, 1.793, -2.781], [-4.659, 4.483, -2.781], [-4.659, -2.69, -2.193], [-6.212, 0.0, -2.193], [-3.106, 0.0, -2.193], [-4.659, 2.69, -2.193], [0.0, 0.0, -2.193], [-1.553, 2.69, -2.193], [-3.106, 5.38, -2.193], [-4.659, -2.69, -0.294], [-6.212, 0.0, -0.294], [-3.106, 0.0, -0.294], [-4.659, 2.69, -0.294], [0.0, 0.0, -0.294], [-1.553, 2.69, -0.294], [-3.106, 5.38, -0.294], [-6.212, -3.586, 0.294], [-1.553, 4.483, 0.294], [-4.659, -0.897, 0.294], [-6.212, 1.793, 0.294], [-1.553, -0.897, 0.294], [-3.106, 1.793, 0.294], [-4.659, 4.483, 0.294], [-6.212, -3.586, 2.193], [-1.553, 4.483, 2.193], [-4.659, -0.897, 2.193], [-6.212, 1.793, 2.193], [-1.553, -0.897, 2.193], [-3.106, 1.793, 2.193], [-4.659, 4.483, 2.193], [-4.659, -2.69, 2.781], [-6.212, 0.0, 2.781], [-3.106, 0.0, 2.781], [-4.659, 2.69, 2.781], [0.0, 0.0, 2.781], [-1.553, 2.69, 2.781], [-3.106, 5.38, 2.781], [-4.66, -2.689, 4.686], [-6.212, -0.001, 4.687], [-3.106, 0.002, 4.691], [-4.659, 2.69, 4.693], [0.002, 0.0, 4.69], [-1.552, 2.691, 4.686], [-3.107, 5.379, 4.69], [-6.212, -3.584, 5.262], [-1.552, 4.483, 5.261], [-4.66, -0.897, 5.261], [-6.212, 1.789, 5.263], [-1.553, -0.896, 5.26], [-3.102, 1.796, 5.263], [-4.663, 4.486, 5.264], [-1.552, -0.895, 7.175], [-4.659, -0.898, 7.176], [-1.551, 4.485, 7.176], [-6.212, -3.583, 7.177], [-6.21, 1.784, 7.181], [-3.096, 1.802, 7.182], [-4.669, 4.49, 7.182], [-4.659, 2.692, 7.724], [-3.108, 0.004, 7.727], [-3.106, 5.379, 7.729], [-7.761, 2.693, 7.729], [-6.209, -0.012, 7.751], [-4.671, -2.684, 7.754], [-1.542, 2.701, 7.753], [-4.659, 2.691, 9.645], [-3.104, 0.011, 9.654], [-3.115, 5.379, 9.657], [-7.759, 2.684, 9.657], [-6.203, -0.029, 9.691], [-1.533, 2.715, 9.696], [-4.69, -2.682, 9.698], [-1.555, -0.894, 10.209], [-3.101, 1.817, 10.214], [-6.196, 1.774, 10.216], [-4.681, 4.478, 10.217], [-1.571, 4.511, 10.317], [-4.628, -0.89, 10.318], [-6.226, -3.614, 10.322], [-3.899, 4.941, 12.586], [-6.96, 2.198, 12.588], [-3.05, 0.917, 12.588], [-4.568, -3.589, 12.599], [-5.446, 0.507, 12.6], [-2.339, 3.076, 12.6], [-1.532, -0.899, 12.718], [-3.905, -1.296, 12.948], [-1.554, 5.31, 12.948], [-0.686, 1.356, 12.952], [-4.634, 2.687, 13.153], [-5.408, -2.678, 14.402], [-5.813, -0.678, 14.402], [-1.132, 3.352, 14.403], [-4.243, 0.666, 14.471], [-6.582, 3.357, 14.472], [-3.081, 4.039, 14.474], [-1.913, 7.386, 14.488], [-3.482, 6.048, 14.49], [-2.301, 0.007, 14.491], [-6.202, 1.328, 14.495], [-2.673, 2.009, 14.495], [-5.031, 4.724, 14.497], [-4.635, 2.684, 15.882], [-1.528, 5.366, 15.794], [-3.863, -1.348, 15.8], [-0.746, 1.342, 15.792], [-3.856, 4.931, 16.279], [-6.973, 2.238, 16.275], [-3.08, 0.885, 16.277], [-6.189, -1.798, 16.208], [-5.418, 0.435, 16.677], [-2.297, 3.131, 16.676], [-4.643, -3.585, 16.677], [-1.529, -0.903, 16.706], [-4.248, 3.803, 18.088], [-7.358, 1.111, 18.085], [-3.468, -0.233, 18.086], [-6.58, -2.926, 18.06], [-5.798, 2.463, 18.082], [-2.693, 5.15, 18.086], [-5.018, -1.572, 18.059], [-1.919, 1.116, 18.092], [-3.861, 1.792, 18.087], [-6.97, -0.901, 18.059], [-3.079, -2.242, 18.088], [-6.196, -4.937, 18.086], [-5.399, 0.458, 19.411], [-2.32, 3.126, 19.4], [-4.626, -3.604, 19.43], [-1.53, -0.909, 19.419], [-4.623, 2.695, 19.866], [-1.541, 5.36, 19.855], [-3.833, -1.346, 19.848], [-0.782, 1.332, 19.86], [-6.199, -1.806, 20.216], [-3.08, 0.901, 20.311], [-6.976, 2.225, 20.282], [-3.845, 4.916, 20.313], [-5.018, 1.587, 21.674], [-1.906, 4.235, 21.772], [-4.259, -2.472, 21.634], [-1.148, 0.184, 21.728], [-6.554, 0.23, 21.658], [-3.487, 2.938, 21.821], [-5.827, -3.815, 21.63], [-2.68, -1.172, 21.74], [-4.59, -0.412, 21.655], [-1.571, 2.202, 21.808], [-5.442, 3.601, 21.673], [-2.299, 6.239, 21.722]]}, "structure_relaxed_in_r2scan": {"lattice_angstrom": [[-1.553, 8.069, 0.0], [-6.212, -5.38, 0.0], [-0.612, -3.241, 37.407]], "species": ["Be", "Be", "Be", "Be", "Be", "Be", "Be", "Au", "Be", "Au", "Au", "Au", "Be", "Be", "Be", "Be", "Be", "Be", "Be", "Be", "Be", "N", "N", "N", "N", "N", "N", "N", "Al", "Al", "Al", "Al", "Al", "Al", "Al", "N", "N", "N", "N", "N", "N", "N", "Al", "Al", "Al", "Al", "Al", "Al", "Al", "N", "N", "N", "N", "N", "N", "N", "Al", "Al", "Al", "Al", "Al", "Al", "Al", "N", "N", "N", "N", "N", "N", "N", "Al", "Al", "Al", "Al", "Al", "Al", "Al", "N", "N", "N", "N", "N", "N", "N", "Al", "Al", "Al", "Al", "Al", "Al", "Al", "N", "N", "N", "N", "N", "N", "N", "Al", "Al", "Al", "Al", "Al", "Al", "Al", "N", "N", "N", "N", "N", "N", "N", "Al", "Al", "Al", "Al", "Al", "Al", "Al", "N", "N", "N", "N", "N", "N", "N", "Al", "Al", "Al", "Al", "Al", "Al", "Al", "N", "N", "N", "N", "N", "N", "N", "Al", "Al", "Al", "Al", "Al", "Al", "Al", "Be", "Be", "Be", "Be", "Be", "Be", "Be", "Au", "Au", "Au", "Au", "Be", "Be", "Be", "Be", "Be", "Be", "Be", "Be", "Be", "Be", "Be", "Be", "Be", "Be", "Be", "Be", "Be", "Be", "Be", "Be", "Au", "Au", "Au", "Au", "Be", "Be", "Be", "Be", "Be", "Be", "Be", "Be", "Be", "Be", "Be", "Be", "Be", "Be", "Be", "Be", "Be", "Be", "Be", "Be", "Au", "Au", "Au", "Au", "Be", "Be", "Be", "Be", "Be", "Be", "Be", "Be", "Be", "Be", "Be", "Be"], "cartesian_positions_angstrom": [[-5.485, 1.555, -14.875], [-4.808, -2.594, -14.575], [-2.559, 4.184, -14.143], [-1.682, 0.127, -14.336], [-4.758, 3.743, -13.859], [-4.199, -0.291, -13.909], [-0.897, 2.22, -13.916], [-4.176, 6.059, -13.515], [-1.738, 6.362, -13.664], [-3.227, 1.87, -13.45], [-7.025, 3.29, -13.624], [-6.411, -1.027, -13.486], [-5.794, 1.306, -12.945], [-4.684, -2.339, -12.272], [-1.677, 2.967, -11.939], [-4.622, 2.321, -11.712], [-1.355, 7.366, -11.811], [-2.967, -0.058, -11.993], [-2.713, 5.596, -11.805], [-6.534, 0.117, -11.568], [-6.566, 3.72, -11.351], [-4.679, -2.819, -10.511], [-1.571, 2.709, -10.289], [-7.626, 2.765, -10.276], [-4.632, 2.701, -10.169], [-3.06, -0.035, -10.331], [-3.053, 5.383, -10.192], [-6.204, -0.08, -10.002], [-3.067, 1.76, -9.691], [-4.609, -0.96, -9.734], [-6.28, -3.516, -9.631], [-1.488, -0.882, -9.712], [-4.599, 4.5, -9.697], [-1.566, 4.445, -9.572], [-6.148, 1.736, -9.602], [-3.083, 1.769, -7.78], [-6.198, -3.577, -7.769], [-4.604, -0.947, -7.806], [-1.509, -0.884, -7.797], [-4.654, 4.488, -7.791], [-6.187, 1.788, -7.722], [-1.559, 4.45, -7.693], [-3.078, -0.021, -7.187], [-4.634, -2.702, -7.156], [-6.18, -0.032, -7.202], [-4.631, 2.688, -7.181], [-6.184, -5.384, -7.162], [-3.098, 5.388, -7.175], [-1.554, 2.67, -7.134], [-4.65, -2.7, -5.269], [-6.191, -0.013, -5.288], [-3.096, -0.009, -5.286], [-4.639, 2.691, -5.28], [0.01, -0.002, -5.271], [-1.545, 2.674, -5.254], [-3.102, 5.383, -5.276], [-6.202, -3.594, -4.666], [-1.542, 4.481, -4.687], [-4.648, -0.903, -4.676], [-6.196, 1.784, -4.688], [-1.545, -0.898, -4.675], [-3.1, 1.782, -4.673], [-4.646, 4.479, -4.673], [-6.212, -3.586, -2.781], [-1.553, 4.483, -2.781], [-4.659, -0.897, -2.781], [-6.212, 1.793, -2.781], [-1.553, -0.897, -2.781], [-3.106, 1.793, -2.781], [-4.659, 4.483, -2.781], [-4.659, -2.69, -2.193], [-6.212, 0.0, -2.193], [-3.106, 0.0, -2.193], [-4.659, 2.69, -2.193], [0.0, 0.0, -2.193], [-1.553, 2.69, -2.193], [-3.106, 5.38, -2.193], [-4.659, -2.69, -0.294], [-6.212, 0.0, -0.294], [-3.106, 0.0, -0.294], [-4.659, 2.69, -0.294], [0.0, 0.0, -0.294], [-1.553, 2.69, -0.294], [-3.106, 5.38, -0.294], [-6.212, -3.586, 0.294], [-1.553, 4.483, 0.294], [-4.659, -0.897, 0.294], [-6.212, 1.793, 0.294], [-1.553, -0.897, 0.294], [-3.106, 1.793, 0.294], [-4.659, 4.483, 0.294], [-6.212, -3.586, 2.193], [-1.553, 4.483, 2.193], [-4.659, -0.897, 2.193], [-6.212, 1.793, 2.193], [-1.553, -0.897, 2.193], [-3.106, 1.793, 2.193], [-4.659, 4.483, 2.193], [-4.659, -2.69, 2.781], [-6.212, 0.0, 2.781], [-3.106, 0.0, 2.781], [-4.659, 2.69, 2.781], [0.0, 0.0, 2.781], [-1.553, 2.69, 2.781], [-3.106, 5.38, 2.781], [-4.66, -2.692, 4.671], [-6.212, -0.004, 4.671], [-3.106, -0.001, 4.674], [-4.659, 2.687, 4.676], [0.002, -0.002, 4.674], [-1.551, 2.687, 4.672], [-3.107, 5.376, 4.674], [-6.212, -3.588, 5.277], [-1.552, 4.479, 5.275], [-4.66, -0.9, 5.276], [-6.212, 1.786, 5.277], [-1.553, -0.899, 5.272], [-3.102, 1.793, 5.277], [-4.663, 4.482, 5.276], [-1.552, -0.901, 7.161], [-4.658, -0.902, 7.166], [-1.552, 4.477, 7.166], [-6.212, -3.591, 7.169], [-6.211, 1.777, 7.17], [-3.097, 1.795, 7.171], [-4.67, 4.483, 7.169], [-4.66, 2.685, 7.758], [-3.105, -0.004, 7.761], [-3.108, 5.374, 7.759], [-7.762, 2.683, 7.765], [-6.21, -0.019, 7.782], [-4.67, -2.69, 7.784], [-1.543, 2.692, 7.784], [-4.659, 2.684, 9.64], [-3.101, 0.003, 9.649], [-3.116, 5.373, 9.644], [-7.757, 2.673, 9.652], [-6.21, -0.041, 9.684], [-1.53, 2.7, 9.691], [-4.686, -2.682, 9.69], [-1.553, -0.905, 10.274], [-3.106, 1.811, 10.262], [-6.188, 1.764, 10.27], [-4.68, 4.468, 10.265], [-1.581, 4.502, 10.337], [-4.625, -0.89, 10.343], [-6.218, -3.628, 10.343], [-3.897, 4.95, 12.575], [-6.954, 2.209, 12.58], [-3.074, 0.924, 12.591], [-4.568, -3.591, 12.572], [-5.441, 0.536, 12.573], [-2.363, 3.092, 12.582], [-1.546, -0.896, 12.686], [-3.923, -1.3, 13.022], [-1.545, 5.326, 13.014], [-0.703, 1.362, 12.994], [-4.642, 2.703, 13.276], [-5.427, -2.675, 14.37], [-5.82, -0.673, 14.383], [-1.141, 3.363, 14.378], [-4.246, 0.67, 14.471], [-6.6, 3.366, 14.468], [-3.083, 4.062, 14.466], [-1.93, 7.398, 14.456], [-3.491, 6.063, 14.468], [-2.3, 0.017, 14.462], [-6.225, 1.326, 14.477], [-2.67, 2.017, 14.483], [-5.043, 4.754, 14.474], [-4.645, 2.685, 15.877], [-1.548, 5.373, 15.713], [-3.87, -1.334, 15.725], [-0.76, 1.349, 15.704], [-3.869, 4.955, 16.264], [-6.982, 2.25, 16.269], [-3.074, 0.903, 16.267], [-6.193, -1.789, 16.201], [-5.424, 0.442, 16.667], [-2.298, 3.154, 16.672], [-4.654, -3.567, 16.682], [-1.535, -0.889, 16.681], [-4.247, 3.817, 18.059], [-7.367, 1.134, 18.055], [-3.47, -0.214, 18.053], [-6.592, -2.912, 18.049], [-5.804, 2.479, 18.052], [-2.7, 5.17, 18.043], [-5.027, -1.556, 18.029], [-1.931, 1.126, 18.072], [-3.86, 1.812, 18.053], [-6.98, -0.887, 18.021], [-3.073, -2.224, 18.067], [-6.203, -4.928, 18.064], [-5.408, 0.476, 19.387], [-2.342, 3.13, 19.411], [-4.638, -3.59, 19.389], [-1.551, -0.9, 19.411], [-4.621, 2.712, 19.859], [-1.536, 5.397, 19.818], [-3.851, -1.316, 19.824], [-0.789, 1.354, 19.85], [-6.191, -1.776, 20.208], [-3.093, 0.91, 20.295], [-6.965, 2.256, 20.266], [-3.862, 4.951, 20.282], [-4.994, 1.615, 21.712], [-1.913, 4.251, 21.667], [-4.259, -2.444, 21.647], [-1.16, 0.21, 21.68], [-6.544, 0.267, 21.62], [-3.477, 2.979, 21.775], [-5.836, -3.804, 21.641], [-2.689, -1.15, 21.7], [-4.565, -0.373, 21.693], [-1.588, 2.212, 21.776], [-5.428, 3.62, 21.682], [-2.307, 6.265, 21.679]]}}], "run_times": ["structure search with the learned potential PET-MAD (218 atoms): 1,413 s on 16 vCPUs (Intel Xeon).", "r²SCAN relaxation in our DFT code (218 atoms): 456 s on 16 vCPUs (Intel Xeon).", "r²SCAN single point in our DFT code (218 atoms): 1,000 s on 16 vCPUs (Intel Xeon)."]}